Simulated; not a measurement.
{"formula": "Cs3SbCl2F6", "space_group": "C2/m", "property": "relaxed structure and formation energy", "method": {"name": "r²SCAN", "program": "dft", "known_error": "On oxides and halides in our tests, it missed measured formation enthalpies by 0.07 eV per atom and volumes by 1% on average. Its competing phases and elements may have used any of our builds. Put on one zero, their energies agreed within 0.13 meV per atom in nine of ten, but about one magnetic run in fifty ended in another state."}, "notes": ["The values with spin–orbit coupling rest on a further run, with no atom moved. All the others leave it out.", "The hull is built from a list of measured and predicted phases of these elements, in the same method. Most of those were relaxed by a learned potential and then loosely by DFT, which in a few left the potential's cell as it was.", "A label such as Cs1 counts that element's sites, in the structure's order.", "The formation energy is relative to bcc Cs, rhombohedral Sb, Cl₂ molecules and F₂ molecules.", "Our list of phases has no other structure of this formula, so none was compared.", "The gap of a halide in r²SCAN is typically 25 to 35% too narrow, by our tests."], "values": {"formation_energy_eV_per_atom": -2.561, "energy_above_hull_meV_per_atom": 56, "cohesive_energy_eV_per_atom": 3.6, "band_gap_eV": 3.49, "gap_is_direct": true, "least_direct_gap_eV": 3.49, "density_g_per_cm3": 3.29, "volume_Å3_per_atom": 29.66, "magnetic_order": "none", "formation_energy_with_spin_orbit_eV_per_atom": -2.557, "band_gap_with_spin_orbit_eV": 3.46, "least_direct_gap_with_spin_orbit_eV": 3.46, "dimensions_of_bonding": 3, "is_polar": false, "nearest_neighbours_Å": {"Sb–F": 1.9, "Cs–F": 3.17, "Cs–Cl": 3.29}, "neighbours": {"Cs1": "4 F at 3.17 Å and 2 Cl at 3.29 Å", "Cs2": "4 F (2 at 3.29 and 2 at 3.87 Å) and 4 Cl (2 at 3.40 and 2 at 3.43 Å) [distorted CsF₄Cl₄ hexagonal bipyramid]", "Sb": "6 F at 1.90 Å [SbF₆ octahedron]", "Cl": "5 Cs (1 at 3.29, 2 at 3.40 and 2 at 3.43 Å)", "F1": "1 Sb at 1.90 Å and 2 Cs at 3.29 Å", "F2": "1 Sb at 1.90 Å and 2 Cs at 3.17 and 3.87 Å"}, "lowest_mixture_of_other_formulas": [{"formula": "CsSbF6", "space_group": "R-3", "share_of_atoms": 0.667, "formation_energy_eV_per_atom": -2.802, "structure_is_from": "the Materials Project"}, {"formula": "CsCl", "space_group": "Pm-3m", "share_of_atoms": 0.333, "formation_energy_eV_per_atom": -2.248, "structure_is_from": "the Materials Project"}], "energy_above_that_mixture_meV_per_atom": 56}, "structure": {"cell": {"a": 16.733, "b": 8.298, "c": 5.128, "beta": 90.97}, "sites": [["Cs", "2a", 0, 0, 0], ["Cs", "4f", 0.25, 0.25, 0.5], ["Sb", "2d", 0, 0.5, 0.5], ["Cl", "4i", 0.1967, 0, 0.0001], ["F", "4i", 0.3968, 0, 0.6486], ["F", "8j", 0.0352, 0.3356, 0.7319]], "relaxed_in": "r²SCAN", "before_relaxation": {"source": "a calculated one from the Alexandria database", "space_group": "C2/m", "cell": {"a": 16.879, "b": 8.424, "c": 5.135, "beta": 90.09}, "sites": [["Cs", "2a", 0, 0, 0], ["Cs", "4f", 0.25, 0.25, 0.5], ["Sb", "2d", 0, 0.5, 0.5], ["Cl", "4i", 0.1948, 0, 0.0051], ["F", "4i", 0.3981, 0, 0.6677], ["F", "8j", 0.0383, 0.3354, 0.7278]]}}, "notes_on_the_results": {"notes": ["DFT reaches this structure both by itself and after a learned potential has taken the relaxation's first steps. No distortion of lower symmetry was looked for, except any that an order of spins or orbitals brings, so the crystal may be unstable against one.", "No moments survive from a start with parallel spins.", "The band gap is direct, at Γ."]}, "run_times": {"relaxation_and_ground_state": ["The learned potential PET-MAD, first guess at the structure, which DFT may not use (12 atoms): 8 s on 4 vCPUs (AMD EPYC).", "r²SCAN single point, 4 runs (12 atoms): from 12 s (16 k-points) to 20 s (120 k-points) on 4 vCPUs (Intel Xeon), summing to 70 s.", "r²SCAN relaxation (12 atoms, 32 k-points, 9 steps): 12 s on 16 vCPUs (Intel Xeon).", "r²SCAN relaxation, 2 runs (12 atoms): 11 s (16 k-points, 4 steps) and 12 s (24 k-points, 2 steps) on 4 vCPUs (Intel Xeon).", "r²SCAN single point with band energies (12 atoms, 24 k-points, bands at 76 k-points): 8 s on 16 vCPUs (Intel Xeon).", "r²SCAN single point with band energies (12 atoms, 24 k-points, bands at 17 k-points): 10 s on 4 vCPUs (Intel Xeon).", "r²SCAN+SOC single point with band energies (12 atoms, 16 k-points, bands at 10 k-points): 5 s on 16 vCPUs (AMD EPYC).", "Together these used 14 vCPU-minutes."]}}